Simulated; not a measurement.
{"formula": "Nb3Ir", "space_group": "Pm-3n", "property": "sound speeds, the Debye temperature, and rough estimates of the thermal conductivity", "method": {"name": "Christoffel's equation for sound, starting from the crystal as relaxed in revPBE", "program": "dft", "run_in": "revPBE", "by_quantity": ["Debye temperature, longitudinal speed of sound, transverse speed of sound: revPBE, from the elastic constants"], "in_general": "The elastic constants, from strained cells in the ground state's own method, give the speeds and the Debye temperature. Cahill's model gives the conductivity of a glass, and Slack's formula a rough one for the crystal, with no scattering calculated and the anharmonicity guessed from Poisson's ratio. In our test on 51 measured crystals, with r²SCAN's elastic constants, Slack's was typically off by a factor of 2.6, either way. The ground state's own program gives the stresses. Our own scripts fit the elastic constants to them, and apply the published formulas."}, "values": {"longitudinal_sound_speed_of_a_polycrystal_in_km/s": 5.59, "shear_sound_speed_of_a_polycrystal_in_km/s": 3.01, "Debye_mean_of_the_sound_speeds_in_km/s": 3.33, "highest_sound_speed_in_any_direction_in_km/s": 6.07, "lowest_sound_speed_in_any_direction_in_km/s": 2.64, "acoustic_impedance_of_a_polycrystal_in_MRayl": 62.8, "Debye_temperature_from_the_elastic_constants_in_K": 382, "least_lattice_thermal_conductivity_at_300_K_by_Cahill's_model_in_W/(m_K)": 0.86, "lattice_thermal_conductivity_at_300_K_by_Slack's_formula_in_W/(m_K)": null}, "structure": {"cell": {"a": 5.182}, "sites": [["Nb", "6c", 0.25, 0, 0.5], ["Ir", "2a", 0, 0, 0]], "relaxed_in": "revPBE", "starting_structure": "a measured one from the Crystallography Open Database"}, "notes_on_the_results": {"notes": ["Sound, from the elastic constants by the DFT code's revPBE: in a polycrystal 5.59 km/s lengthwise and 3.01 in shear, from a bulk modulus of 215 GPa, a shear modulus of 102 GPa and a density of 11.24 g/cm³. Its acoustic impedance is 62.8 MRayl.", "The three waves' speeds in km/s are 6.07, 2.64 and 2.64 along a. Over all directions they range from 2.64 to 6.07.", "Debye temperature: 382 K, from a mean speed of 3.33 km/s, which is over the single crystal's directions and weights the slowest waves most.", "Cahill's model gives 0.86 W/(m K) at 300 K for the conductivity that its lattice would have as a glass, which is roughly the least that it could have.", "In revPBE it is a metal, whose electrons carry and scatter heat, so Slack's estimate is left out."]}, "run_times": {"this_calculation": ["revPBE relaxation in a fixed cell for the elastic constants, 2 runs (8 atoms, 13×13×13 k-mesh, 4 steps): 22 to 29 s each on 16 vCPUs (AMD EPYC)."]}}